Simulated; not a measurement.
{"fragment": "SiBrI2", "formula": "SiBrI2", "face": "ZrSi₂(021)", "about": "Part of a network of reactions for the thermal atomic layer deposition of ZrSi2 on itself. The slab was cut from the crystal at rev-vdW-DF2's lattice (a = 3.698, b = 14.789, c = 3.674 Å), and is 8.9 Å thick, with its lowest 56% of atoms held and Si outermost. In rev-vdW-DF2 it had the lowest surface energy, by only 2.8%, of 36 endings of 9 low-index faces that aren't polar, each in its smallest cell, at chemical potentials midway between those of the film's equilibria with its two neighbouring solids. In rev-vdW-DF2's tests of this slab with Cl, CO and an adatom, a finer k-mesh than the energies' moved an energy of adsorption by up to 0.02 eV (1.3%), a wider cell (where the site was the same) by 0.03 eV (2.3%), and more held layers by 0.10 eV (7.1%), where the percentages are of those energies' mean size. By rev-vdW-DF2's static energies this ending would take up more Si even at the film's Si-poor limit, so a lone fragment here binds to a face that would probably be partly covered.", "method": "Plane-wave PAW DFT. rev-vdW-DF2 made the structures and vibrations, from starts that learned potentials proposed, and r²SCAN+rVV10, optB88-vdW and RPBE are single points on those structures. optB88-vdW is close kin to rev-vdW-DF2, so their agreement shows little, and RPBE has no dispersion, so it binds large fragments too weakly. A star marks what is adsorbed. Each fragment is alone in its cell on a clean face, where a film that grows is crowded and rough. Energies are electronic, with no zero-point energy unless they say so. The slab is Zr18Si36, with its lowest 30 atoms held, in a cell of 0.92 nm² by 25 Å, with a dipole correction. Its k-mesh is 2×2 shifted for structures and 3×3 for energies, which are extrapolated from a Gaussian smearing of 0.2 eV. Each energy had a search for lower electronic states. rev-vdW-DF2's also tested for a magnet, and the other methods have spin only where it found one. Free molecules and solids were relaxed in rev-vdW-DF2 too, in cells and meshes of their own, and each method has one cutoff for them and the slab. Atoms count as bonded within 1.22 times the sum of their covalent radii plus 0.1 Å, and hollows of different stacking aren't told apart. Wavenumbers are with the slab held still, so by the reduced mass the stretch of a bond to one of its atoms is too low, by up to about half where that atom is much the lighter.", "search": "The learned potential PET-MAD relaxed 112 starts, which were made by docking it at random sites. It then tried 64 changes to the lowest. Another learned potential relaxed 144 more starts. DFT relaxed 5 of the proposed structures.", "known_errors": ["Against 9 binding energies of H, O and small molecules on Ru, Rh and Ir, derived from measurements, the mean absolute error was 0.33 eV (29% of the mean size) in rev-vdW-DF2, 0.49 (43%) in r²SCAN+rVV10, 0.33 (29%) in optB88-vdW and 0.29 (25%) in RPBE. In rev-vdW-DF2, all of them were too strong. RPBE's error is mostly that of NH₃ and two alkanes, which it binds too weakly or not at all. In rev-vdW-DF2, 7 differences between them of over 0.2 eV (0.61 on average) were 25% off, and 100% had the right sign. So rev-vdW-DF2 missed our pass mark (0.2 eV and 25%, with differences under 50% off and 85% right in sign). Trends between faces are barely tested. No measured case had a halogen, a precursor or a large ligand, or was on Mo or a compound.", "A random 75 early fragments were searched again, about three times as hard and from another seed. In rev-vdW-DF2 that found a state over 0.1 eV lower (3% of a mean formation energy) in 6 of them, by at most 0.8 eV. The larger ones among them had had about 50 to 65 starts on PET-MAD, where later ones have 112."], "first_starts_that_became_something_else_on_PET-MAD": {"SiBrI* + I*": 33, "SiI2* + Br*": 9, "SiI* + Br* + I*": 8, "SiBr* + 2 I*": 7}, "formation_energy_eV": {"reaction": "HBr(g) + SiH4(g) + 2 HI(g) → SiBrI2* + 3.5 H2(g)", "rev-vdW-DF2": -3.57, "r²SCAN+rVV10": -3.65, "optB88-vdW": -3.62, "RPBE": -2.07, "range": "1.58 eV, 49% of their mean size (0.08 eV without RPBE)", "signs": "agree"}, "in_rev-vdW-DF2": {"bonded": "Si to 1 Si; I to 1 Zr (×2)", "bonds_to_the_slab_Å": {"Si2–Si(s)": [2.31], "I3–Zr(s)": [3.29], "I4–Zr(s)": [3.29]}, "own_bonds_Å": {"Br1–Si2": 2.24, "Si2–I3": 2.55, "Si2–I4": 2.55}, "bader_charge_e": -0.43, "bader_charges_e": {"Br1": -0.63, "Si2": 0.96, "I3": -0.38, "I4": -0.38}, "work_function_eV": {"clean": 4.95, "with_it": 4.51}, "d_band_centre_of_the_bonded_atoms_when_clean_eV": 1.29, "largest_move_of_a_slab_atom_Å": 0.29, "wavenumbers_cm-1": "26 30 42 49 51 56 75 82 131 303 317 431", "poses_and_their_eV_above_it_on_the_structures_mesh": [["Si to 1 Si; I to 1 Zr (×2)", 0.0], ["Si to 1 Si; I to 1 Zr", 0.03], ["Si to 1 Si; I to 1 Zr (×2)", 0.04], ["Br to 1 Zr; Si to 1 Si", 0.06]], "structure_Å": "Br1 0.00 0.00 3.05; Si2 1.43 -0.96 1.62; I3 3.80 -0.13 2.05; I4 1.56 -3.47 2.05; Si(s) 1.41 -0.95 -0.69; Zr(s) 4.15 -0.54 -1.19; Zr(s) 2.06 -3.64 -1.19"}, "doubts": ["Some of these results are doubtful; see the notes after them."], "notes_on_the_results": {"doubts": ["In DFT 1 of its 5 starts didn't stay whole, and the lowest of those became SiBrI* + I*, so this minimum may be a high and short-lived one, whose energy is no guide to how strongly the face binds it."]}, "run_times": ["a search for a fragment's poses with the learned potential PET-MAD (58 atoms): 364 s on 16 vCPUs (Intel Xeon).", "relaxations with a learned potential, and not DFT (58 atoms): 19 s on one shared H100.", "rev-vdW-DF2 relaxation of a slab, 6 runs (54 to 58 atoms): 18 to 106 s each on 16 vCPUs (AMD EPYC, Intel Xeon).", "rev-vdW-DF2 single point on a slab, with a search for lower electronic states, 4 runs (54 to 58 atoms): 11 to 246 s each on 16 vCPUs (AMD EPYC, Intel Xeon).", "r²SCAN+rVV10 single point on a slab, with a search for lower electronic states, 2 runs (54 to 58 atoms): 69 to 105 s each on 16 vCPUs (AMD EPYC, Intel Xeon).", "optB88-vdW single point on a slab, with a search for lower electronic states, 2 runs (54 to 58 atoms): 29 to 50 s each on 16 vCPUs (AMD EPYC, Intel Xeon).", "RPBE single point on a slab, with a search for lower electronic states, 2 runs (54 to 58 atoms): 16 to 41 s each on 16 vCPUs (AMD EPYC, Intel Xeon).", "rev-vdW-DF2 force constants of an adsorbate by finite differences in the DFT code (58 atoms): 297 s on 16 vCPUs (Intel Xeon)."]}